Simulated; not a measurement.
{"material": "amorphous TaYO₄ on Si", "family": "amorphous insulators on silicon, germanium and other cubic channels", "design": {"channel": "Si", "host": "Y", "guest": "Ta", "share": 0.5, "nitrogen": 0}, "what": "band alignment of amorphous TaYO₄ and Si(001), as the mean of 10 stacks", "method": "A stack is periodic, with two abrupt interfaces on Si(001), and has no native oxide, interlayer, hydrogen or fixed charge. The insulator has just enough extra anions to take the electrons of the faces' cut bonds. The insulator was melted and quenched between the faces by the learned potential PET-MAD, with every mass set to 25 u, under restraints that keep the channel whole, its back bonds free of anions, the anions apart and the film unpolarised. Then r²SCAN relaxed it for up to about eight steps at one k-point, with the channel's inner planes held, and lined up the two sides by the potentials at their atoms. The insulator's edges are medians over 6 cells of the glass alone, which PET-MAD quenched and r²SCAN relaxed. They are from PBE0 with 1/ε∞ of exact exchange, in one snapshot of PET-MAD's zero-point and 300 K vibrations. The channel's edges are HSE06's at r²SCAN's lattice, with the valence edge raised as spin–orbit coupling raises r²SCAN's. The code is our DFT code, but for the channel's lattice and spin–orbit shift and the glass's ε∞, which are VASP's. The optical permittivity is from r²SCAN in VASP.", "check_against_measurements": {"summary": "This method failed its check, against internal photoemission from one group on 12 channels and photoemission from seven groups on silicon. Between channels, a change in the insulator's conduction edge over the channel's valence edge was 0.68 eV off (root mean square), where 0.5 was allowed and predicting no change gives 0.70. A change of insulator was 0.69 eV off for electrons, against 0.64, and 0.87 for holes, against 0.92. Without silica, both were about twice as far off as predicting no change. Against internal photoemission, the conduction edges of insulators other than silica lay 0.5 eV too low on silicon, on average, and 0.5 eV too high on germanium. Barriers for holes were 0.7 eV too high on average, and Al₂O₃'s and HfO₂'s on silicon 0.9 to 2.3 eV too high. Nine of the alloy channels weren't compared, SiGe among them. The channel's gap, which the barrier for electrons subtracts, is unchecked, as are the density, the permittivity and the bonds.", "properties": {}}, "caveats": ["The potential feels no long-range field, and it sets where the ions near the interface end up, and so the interface's dipole. Melting eight pairs again in r²SCAN moved their mean barriers by up to 0.7 eV, and the standard errors leave that out.", "A stack has a gap if r²SCAN gives it over 0.3 eV at its one k-point. The others are averaged in, and the mean is unsound if they are the majority.", "By our own rule, a cell is partly crystallised if its cations' strongest Bragg peak is over half a perfect crystal's. Glassy ones have 0.15 to 0.4 of it, and some lie between.", "The hybrid's gaps of these glasses can miss those of real films by about 2 eV either way. Silica's is 9.9 eV against a measured 8.9 (Afanas'ev and Stesmans, 2000)."], "against_photoemission": "This very pair wasn't compared. In the check's Ta₂O₅ on Si, the barrier for holes is 0.53 eV above one group's measured value. In the check's Y₂O₃ on Si, the insulator's conduction edge over the channel's valence edge is 0.13 eV below the median of 2 series of measurements (whose values span 0.4 eV), and the barrier for holes is 0.14 eV below the median of 2 series of measurements (whose values span 0.8 eV). This design may miss by another amount.", "percent_of_stacks_with_a_gap": 100.0, "channel_gap_ev": 1.117, "values": {"electron_barrier_ev": 1.166, "hole_barrier_ev": 3.645, "insulator_gap_ev": 5.928, "density_g_cm3": 6.546, "optical_permittivity": 3.909}, "standard_errors_of_sampling": {"electron_barrier_ev": 0.136, "hole_barrier_ev": 0.114, "insulator_gap_ev": 0.106, "density_g_cm3": 0.096, "optical_permittivity": 0.069}, "standard_deviation_between_stacks_ev": 0.303, "with_the_glass_edges_from": {"r2scan": {"electron_barrier_ev": 0.436, "hole_barrier_ev": 2.687}, "hse06": {"electron_barrier_ev": 0.811, "hole_barrier_ev": 3.376}, "dielectric_dependent_pbe0_at_rest": {"electron_barrier_ev": 1.237, "hole_barrier_ev": 3.812}}, "partly_crystallised_but_counted_with_the_rest": {"stacks": "0 of 10", "cells_of_the_glass": "0 of 6"}, "definitions": "The barrier for holes is the channel's valence edge less the insulator's, and that for electrons is the insulator's conduction edge less the channel's. By our own rule, the glass's valence edge passes over one filled level for every 20 anions, which in oxides usually puts it 0.2 to 0.7 eV under the highest, and with nitrogen can put it further. Its conduction edge passes over up to as many empty levels that are spread over fewer than ten atoms.", "run_times": ["r²SCAN and HSE06 on the channel's crystal in our DFT code (8 atoms): 26 s on 16 vCPUs (Intel Xeon).", "melt, quench and vibrations of the glass with PET-MAD, 6 runs (96 atoms): 1,339 to 1,531 s each on 4 vCPUs (AMD EPYC).", "r²SCAN relaxation of the glass in our DFT code, 6 runs (96 atoms): 94 to 526 s each on 16 vCPUs (AMD EPYC, Intel Xeon).", "levels of the glass in our DFT code, once with HSE06 and twice with dielectric-dependent PBE0, 6 runs (96 atoms): 187 to 313 s each on 16 vCPUs (AMD EPYC, Intel Xeon).", "melt and quench of the insulator on the channel with PET-MAD, 10 runs (212 atoms): 615 to 3,014 s each on 16 vCPUs (AMD EPYC, Intel Xeon).", "r²SCAN relaxation of the stack in our DFT code, 10 runs (212 atoms): 126 to 382 s each on 16 vCPUs (AMD EPYC, Intel Xeon)."]}